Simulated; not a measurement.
{"formula": "Ba2NiAu6Ge", "space_group": "R-3m", "property": "Mössbauer parameters", "of": {"nucleus": "197Au"}, "method": {"name": "r²SCAN", "program": "dft", "known_error": "Those of linear gold(I) were 11 to 38% too small, and those of square-planar gold(III) up to 1.9 mm/s off, most of all where the measured one is near zero."}, "notes": ["Spin–orbit coupling is left out, which can move the gradients at and beside Au. In our tests it moved some heavy elements' by next to nothing, and Bi's in Bi₂Se₃ by over half.", "The line was fitted to shifts from −1.47 to +2.45 mm/s, so one outside that range may be further off."], "values": {"sites": {"Au": {"isomer_shift_mm_per_s": null, "quadrupole_splitting_mm_per_s": -3.12, "Vzz_1e21_V_per_m2": -29.3, "asymmetry": 0.12, "Vzz_axis": "towards a neighbouring Ge"}}}, "structure": {"cell": {"a": 6.809, "c": 17.799}, "sites": [["Ba", "6c", 0, 0, 0.2809], ["Ni", "3a", 0, 0, 0], ["Au", "18h", 0.1414, 0.8586, 0.1043], ["Ge", "3b", 0, 0, 0.5]], "relaxed_in": "r²SCAN", "starting_structure": "a calculated one from the Alexandria database"}, "ground_state": {"method": "r²SCAN", "program": "dft", "energy_above_hull_meV_per_atom": 91, "magnetic_order": "none"}, "notes_on_the_results": {"notes": ["The parameters are for atoms at rest. Velocities are for the γ ray of 77.3 keV. The splitting has the sign of eQVzz, for the ground level's tabulated quadrupole moment Q of +547 mb (Stone, IAEA, INDC(NDS)-0833, 2021).", "At Au the isomer shift comes out as +4.61 mm/s.", "By Löwdin's projections in the DFT code, Au's d orbitals hold 9.70 electrons, and dxy + dx²−y² − (dxz + dyz)/2 − dz² is +0.10, with z along the axis of Vzz. These counts move charge from anions to cations, so they compare only between sites with like neighbours, and to about 0.03 electron. A positive imbalance makes Vzz more positive, but uneven p orbitals, which aren't counted, often outweigh it.", "The isomer shift is against a source in Pt, from the density at the nucleus by a straight line that is fitted to the measured shifts of 12 sites. It misses those by nearly a fifth of their range, so the shift isn't given as a value."]}, "run_times": {"this_property": ["r²SCAN single point with electric field gradients (10 atoms, 12×12×12 k-mesh): 88 s on 4 vCPUs (Intel Xeon).", "r²SCAN single point with electric field gradients on a coarser k-mesh as a check (10 atoms, 1,024 k-points): 92 s on 4 vCPUs (Intel Xeon).", "r²SCAN single point (10 atoms, 432 k-points): 45 s on 4 vCPUs (Intel Xeon).", "Together these used 15 vCPU-minutes."]}}